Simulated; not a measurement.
{"title": "First ligand exchange, on hydroxylated α-Al₂O₃(1-102), with 4.1 terminal OH and 4.1 bridging OH per nm²: WF₆ binds at O–H and loses F as HF", "sort": "first ligand exchange", "process": "Steps of this sort occur in a precursor's half-cycle of atomic layer deposition. These molecules and this surface are one of many combinations that were calculated for comparison, and need not be a working process.", "equation": "O–H* + WF₆ → O–WF₅* + HF", "notation": "A star marks what is bound to the surface.", "surface": "hydroxylated α-Al₂O₃(1-102), with 4.1 terminal OH and 4.1 bridging OH per nm²", "molecules": ["WF₆, tungsten hexafluoride", "HF, hydrogen fluoride"], "series": [{"series": "on several surfaces: WF₆ binds at X–H and loses F as HF", "what_changes": "the surface", "here": "hydroxylated α-Al₂O₃(1-102), with 4.1 terminal OH and 4.1 bridging OH per nm²"}], "method": {"slab": "The slab was cut from the bulk crystal, with 3 layers of five planes, of which the lowest is held. Water was split on it, at places that were sought with the learned potential PET-MAD and ranked in r²SCAN+rVV10. Its back has the same ending, which is held too. The cell has r²SCAN+rVV10's own lattice constants. For this record DFT relaxed all but the 65 held atoms of the slab's 180 (Al₆₀H₂₀O₁₀₀), in a periodic cell of 10.80 by 11.29 Å at 87° (1.22 nm²) that is 30 Å high. Any DFT that went into making the slab beforehand, as for its lattice constants, was done in our DFT code, another plane-wave PAW code.", "dft": "Plane-wave PAW DFT in VASP 6.6.1, with a cutoff of 500 eV, the Γ point alone, Gaussian smearing of 0.01 eV and a dipole correction. Each gas is one molecule in a box, at the same cutoff. The PAW datasets are VASP's Al, F_GW_new, H_GW, O_GW_new and W_sv_GW, whose projectors are applied in real space on slabs. Structures were converged on r²SCAN+rVV10's own forces, to 0.03 eV/Å unless a doubt says otherwise, by our optimiser, in which a learned potential only chooses the next point. Each energy is then a single point from a fresh start, with its total moment held at a whole number. Where a closed shell on a slab had orbitals that polarise easily, or a narrow gap, a start with opposed moments was tried too, and a triplet if that won, if the gap was narrow or, in r²SCAN+rVV10, if one atom had filled and empty levels close together. A molecule with a small gap was tried at other total moments. Other methods began from r²SCAN+rVV10's moments, and on a slab kept an open shell's total. The lowest state is given, and that search can miss a lower one. The values in HSE06-D3(BJ), rev-vdW-DF2 and RPBE are such single points on r²SCAN+rVV10's structures, and not those methods' own minima or saddles. RPBE has no dispersion term, so can put a state that dispersion binds, as it does a large adsorbed molecule, far too high. Short launches in RPBE start each run, seed its spins, and print the charges of r²SCAN+rVV10's orbitals, which they then hold still. Their energies and forces, of which VASP can warn, aren't used.", "search": "Paths were searched with the potential PET-MAD (PET-MAD-S 1.6, learned from r²SCAN without spin), with D3(BJ) added. From 28 choices of reacting atoms it relaxed 224 poses with the bonds half made, tried to climb from 38 of them to saddles, and drove the bonds from 20 other starts, and found 5 paths, repeats included. The choices were of these sorts: at an OH bonded to one Al, with that group's own hydrogen; at an OH bonded to three Al, with that group's own hydrogen; at an OH bonded to three Al, with the proton of a neighbour, an OH bonded to one Al; at an OH bonded to one Al, with the proton of a neighbour, an OH bonded to three Al; at an OH bonded to three Al, with that group's own hydrogen, from a start that also touches an OH bonded to one Al; at an OH bonded to one Al, with that group's own hydrogen, from a start that also touches an OH bonded to three Al; at an OH bonded to three Al, with that group's own hydrogen, from a start that also touches an O atom bonded to three Al. A second learned potential made 171 further searches for saddles and relaxed 200 poses of the adsorbed gas. 5 of the lowest paths were then tried in DFT. The record gives one that runs downhill from the gas if there is one, and otherwise the lowest, preferring those without side reactions. Each saddle has a negative curvature in DFT, and was followed down on both sides. A lower path, or another reaction altogether, may exist. Any barrier between the gas and the path's start wasn't searched for in DFT.", "zero_point_terms": "They are harmonic, from the vibrations of 15 atoms at and around the reacting bonds, with all the others held. Each is for r²SCAN+rVV10's own states, and needn't suit a method whose value is between others. DFT's are from central differences of 0.03 Å, which soften the turning of an X–H, so that a free H₂'s or HF's reads up to about 200i cm⁻¹. "}, "known_errors": ["This sort of step missed our check against measurements. Against 4 measured apparent activation energies, of silanes with silica's OH and of water with Al–CH₃, with zero-point terms added, r²SCAN+rVV10 was off by 0.27 eV on average (31% of their mean size), and too low in 2. On the same structures the error was 0.26 eV (30%) in HSE06-D3(BJ), 0.28 eV (33%) in rev-vdW-DF2, 0.48 eV (56%) in RPBE. Of 5 differences over 0.3 eV between those cases, r²SCAN+rVV10 had the right sign in 3, and was off by 0.45 eV (55%) on average. One reference was measured in supercritical CO₂, and one is our slope through two measured rates. No barrier of a metal precursor, or on a nitride, was checked. As a rough test of energies, one molecule's ligand exchanges in r²SCAN+rVV10 released this share of a whole cycle's measured heat, which includes the film's condensation: 72% for Al₂O₃. These checks, and any counts of repeated searches, are from calculations in our DFT code, another code. On our DFT code's structures for 81 cases, VASP's barriers and energies differed from that code's by a mean 0.016 eV in r²SCAN+rVV10 (1.4% of their mean size), by 0.009 eV or less in HSE06-D3(BJ) and RPBE (under 1%), and by 0.031 eV in rev-vdW-DF2 (3%). In the 38 quickest of 64 cases that were repeated whole, r²SCAN+rVV10's values differed by a median 0.013 eV (1%). But three of those searches ended with another path or site, and had values up to fourfold, or 1.5 eV, apart.", "In 97 random steps of this kind, searched with one potential, a second search with twice the tries found a path more than 0.1 eV lower, or one with no barrier, in 16, where barriers averaged 0.9 eV. Three slower ones hadn't ended, and neither search can find a mechanism that wasn't among its routes.", "In our DFT code, a finer k-mesh moved barriers and reaction energies by under 0.01 eV on average (under 1%), and by 0.17 eV at most.", "Energies are electronic ones, extrapolated to no smearing, with no zero-point, thermal or entropy terms and no spin–orbit coupling. They hold for this slab and coverage, and the slab's size wasn't varied for this case."], "doubts": ["Some of these results are doubtful; see the notes after them."], "reacting_bonds": {"site_and_mechanism": "at an OH bonded to three Al, with the proton of a neighbour, an OH bonded to one Al", "bonds_to_form": ["H180–F182", "W181–O165"], "bonds_to_break": ["O175–H180"], "bonds_free_to_break_or_stay": ["W181–F182"]}, "outcome": "Two saddles were found on the path. The path's largest rise is from intermediate 1 to the products apart.", "values": [{"quantity": "barrier, for a later part of the step", "definition": "The energy of saddle 2 less that of intermediate 1. It's the path's largest rise from a minimum to a later saddle.", "eV": {"r²SCAN+rVV10": 2.07, "HSE06-D3(BJ)": 1.92, "rev-vdW-DF2": 1.8, "RPBE": 1.4}}, {"quantity": "saddle's energy from the gas, for a later part of the step", "definition": "The energy of saddle 2 less that of the reactants apart. It's negative where the saddle lies below the gas's level.", "eV": {"r²SCAN+rVV10": -0.85, "HSE06-D3(BJ)": -0.76, "rev-vdW-DF2": -0.47, "RPBE": 1.0}}, {"quantity": "reverse barrier, for a part of the step, out of an earlier well", "definition": "The energy of saddle 1 less that of intermediate 1. It's the largest such rise on the way back from the path's end. Intermediate 1 comes before the step's own change is complete, and from the path's end back to it the largest rise is only 0.53 eV in r²SCAN+rVV10.", "eV": {"r²SCAN+rVV10": 1.71, "HSE06-D3(BJ)": 1.82, "rev-vdW-DF2": 1.44, "RPBE": 1.35}}, {"quantity": "largest rise", "definition": "Each method's own largest rise from one state to a later one, between the reactants and the products, among the states that it calculated. In r²SCAN+rVV10 it's from intermediate 1 to the products apart.", "eV": {"r²SCAN+rVV10": 2.2, "HSE06-D3(BJ)": 1.98, "rev-vdW-DF2": 1.95, "RPBE": 1.4}}, {"quantity": "reaction energy", "definition": "The energy of the products apart less that of the reactants apart. It's negative where the step releases energy. The surface after was relaxed from this path's end, and may not be in its lowest form.", "eV": {"r²SCAN+rVV10": -0.73, "HSE06-D3(BJ)": -0.7, "rev-vdW-DF2": -0.32, "RPBE": 1.01}}, {"quantity": "reaction energy to the lowest product found", "definition": "The same equation's energy, to the lowest product of a separate search over sites and conformers, which a learned potential proposed and DFT relaxed. No path to that product was calculated. This case's series take this value. Its route or site, before it relaxed: at an OH bonded to one Al, with that group's own hydrogen, from a start that also touches an OH bonded to three Al. In it O164 is bonded to H169, Al152, Al149 and Al129; O174 is bonded to W181 and Al153; W181 is bonded to O174, F184, F186, F185, F183 and F187.", "eV": {"r²SCAN+rVV10": -1.47, "HSE06-D3(BJ)": -1.68, "rev-vdW-DF2": -1.24, "RPBE": -0.5}, "agreement": "The slab's 3 methods with dispersion agree on the sign, and span 0.44 eV, or 30% of r²SCAN+rVV10's value. RPBE, without dispersion, has the same sign as r²SCAN+rVV10."}, {"quantity": "reaction energy before anything leaves", "definition": "The energy of the path's end less that of the reactants apart.", "eV": {"r²SCAN+rVV10": -1.38, "HSE06-D3(BJ)": -1.31, "rev-vdW-DF2": -0.91, "RPBE": 0.69}}, {"quantity": "desorption energy of what leaves", "definition": "The energy of the products apart less that of the path's end. It includes the surface's relaxation afterwards, and no barrier to it was searched for.", "eV": {"r²SCAN+rVV10": 0.66, "HSE06-D3(BJ)": 0.61, "rev-vdW-DF2": 0.59, "RPBE": 0.32}}], "rate_constants": {"about": "log₁₀ of rates in s⁻¹ over one saddle at one site, by harmonic transition-state theory. Each takes its method's energies, and r²SCAN+rVV10's quantum vibrations of the atoms that the zero-point terms cover, with those under 50 cm⁻¹ raised to that. The spread is that of the methods with dispersion. It isn't the whole error, since tunnelling, other paths, anharmonic motion and the other atoms' entropy are left out. None is given where a barrier is too low for the theory, or from a molecule that the method binds by under 3kT. They haven't been checked against measurements, and aren't rates of growth or etching.", "tables": [{"of": "From intermediate 1 over saddle 2. That saddle is only a later part's, and an earlier one may lie higher. The products lie above this saddle, so the whole step can be far slower.", "rates": [{"celsius": 100, "log10_per_second": {"r²SCAN+rVV10": -14.1, "HSE06-D3(BJ)": -12.0, "rev-vdW-DF2": -10.3, "RPBE": -4.9}, "spread_in_decades": 3.8}, {"celsius": 200, "log10_per_second": {"r²SCAN+rVV10": -8.3, "HSE06-D3(BJ)": -6.6, "rev-vdW-DF2": -5.3, "RPBE": -1.0}, "spread_in_decades": 3.0}, {"celsius": 300, "log10_per_second": {"r²SCAN+rVV10": -4.5, "HSE06-D3(BJ)": -3.2, "rev-vdW-DF2": -2.1, "RPBE": 1.5}, "spread_in_decades": 2.4}, {"celsius": 400, "log10_per_second": {"r²SCAN+rVV10": -1.9, "HSE06-D3(BJ)": -0.7, "rev-vdW-DF2": 0.2, "RPBE": 3.2}, "spread_in_decades": 2.1}]}]}, "notes": ["Where two minima follow each other on the path, the saddle between them wasn't located. They can differ in conformation or in bonding.", "The first search's path had its top at -0.85 eV from the reactants apart in r²SCAN+rVV10, and a saddle at which none of the step's bonds was clearly changing. So the search was repeated from another seed. That gave a path whose saddles and end reach -0.85 eV, and whose last energy, with any further reactions, is -0.73 eV. It was less sound or not clearly better, so this record gives the first. The first's last energy is -0.73 eV.", "HSE06-D3(BJ)'s exact exchange is on VASP's coarser grid (PRECFOCK = Fast). "], "states": {"about": "All of these are r²SCAN+rVV10's, unless a key names another method. An atom's number is its place in the cell, and a bonded neighbour is any atom within about 1.3 times the sum of the covalent radii, which at a saddle can be a mere contact. Energies count from the surface before the step, with any arriving gas far away. An imaginary wavenumber is from DFT's curvature along a direction that the optimiser's model gave, so its size is roughly a lower limit. Stiff vibrations are the harmonic ones above 1300 cm⁻¹, of the atoms around the reacting bonds alone. A slab's gap and edges are those of the whole thin slab at its k-points, surface states and underside included, so they aren't the material's own. Where a molecule has no bound empty level, its LUMO is a state of its box. The dipole is the whole cell's, and is positive where its positive end is on top. Bader's charges are from VASP's smooth valence density, in basins that critic2 found, and in tests lay up to 0.23 e from those of our DFT code (about 6% of Si's, and 10% of H's). ", "in_order": [{"state": "the surface before the step", "is": "a minimum", "lengths_Å": {"O175–H180": 0.96}, "stiff_vibrations_per_cm": [2858, 3855], "bonded_neighbours_Å": {"O165": "H168 1.01, Al154 1.90, Al150 1.93, Al128 2.05", "O175": "H180 0.96, Al155 1.79", "H180": "O175 0.96"}, "bader_charges_e": {"O165": -1.56, "O175": -1.43, "H180": 0.62}, "gap_eV": {"r²SCAN+rVV10": 5.19, "HSE06-D3(BJ)": 6.15}, "band_edges_from_the_vacuum_eV": {"r²SCAN+rVV10": {"highest_filled": -6.54, "lowest_empty": -1.35}, "HSE06-D3(BJ)": {"highest_filled": -7.38, "lowest_empty": -1.23}}, "dipole_e_Å": 0.0}, {"state": "the arriving gas", "is": "a molecule of WF₆", "lengths_Å": {"W181–F182": 1.84}, "bonded_neighbours_Å": {"W181": "F182 1.84, F183 1.84, F186 1.84, F185 1.84, F184 1.84, F187 1.84", "F182": "W181 1.84"}, "bader_charges_e": {"W181": 3.44, "F182": -0.57}, "homo_lumo_gap_eV": {"r²SCAN+rVV10": 5.91, "HSE06-D3(BJ)": 7.31}}, {"state": "the path's start", "is": "a minimum", "energy_eV": -2.7, "lengths_Å": {"H180–F182": 2.62, "W181–O165": 3.57, "O175–H180": 0.96, "W181–F182": 2.31}, "stiff_vibrations_per_cm": [2776, 3843], "bonded_neighbours_Å": {"O165": "H168 1.02, Al154 1.91, Al150 1.97, Al128 1.99", "O175": "H180 0.96, Al155 1.78", "H180": "O175 0.96", "W181": "F183 1.84, F184 1.85, F187 1.86, F186 1.87, F185 2.21, F182 2.31, O158 1.95, O174 2.17", "F182": "Al150 1.79, W181 2.31"}, "bader_charges_e": {"O165": -1.56, "O175": -1.42, "H180": 0.63, "W181": 3.34, "F182": -0.8, "sum over the atoms from the gas": -0.58}, "gap_eV": {"r²SCAN+rVV10": 2.26, "HSE06-D3(BJ)": 3.42}, "dipole_e_Å": -0.53, "other_bonds_since_the_reactants": "Al148–F185, Al150–F182, O158–W181 and O174–W181 formed"}, {"state": "saddle 1", "is": "a saddle", "energy_eV": -1.21, "lengths_Å": {"H180–F182": 2.62, "W181–O165": 2.27, "O175–H180": 0.96, "W181–F182": 2.28}, "angles_deg": {"O175–H180–F182": 94, "W181–F182–H180": 105, "F182–W181–O165": 65}, "stiff_vibrations_per_cm": [1315, 2647, 3840], "bonded_neighbours_Å": {"O165": "H168 1.03, Al154 1.96, Al150 2.26, W181 2.27", "O175": "H180 0.96, Al155 1.79", "H180": "O175 0.96", "W181": "F186 1.85, F183 1.85, F187 1.87, F184 1.89, F185 2.12, F182 2.28, O158 1.97, O165 2.27", "F182": "Al150 1.74, W181 2.28"}, "bader_charges_e": {"O165": -1.44, "O175": -1.41, "H180": 0.62, "W181": 3.34, "F182": -0.79}, "gap_eV": {"r²SCAN+rVV10": 1.96, "HSE06-D3(BJ)": 3.13}, "dipole_e_Å": -0.53, "other_bonds_since_the_reactants": "Al146–O172, Al148–F185, Al150–F182 and O158–W181 formed, and Al128–O165 parted"}, {"state": "intermediate 1", "is": "a minimum", "energy_eV": -2.93, "lengths_Å": {"H180–F182": 2.53, "W181–O165": 1.95, "O175–H180": 0.97, "W181–F182": 2.26}, "stiff_vibrations_per_cm": [1643, 3592, 3696], "bonded_neighbours_Å": {"O165": "Al154 1.90, Al150 2.00, W181 1.95", "O175": "H180 0.97, H168 0.98, Al155 1.93", "H180": "O175 0.97", "W181": "F187 1.86, F183 1.86, F186 1.88, F184 2.06, F185 2.08, F182 2.26, O165 1.95, O158 2.03", "F182": "Al150 1.78, W181 2.26"}, "bader_charges_e": {"O165": -1.35, "O175": -1.37, "H180": 0.69, "W181": 3.31, "F182": -0.79}, "gap_eV": {"r²SCAN+rVV10": 1.01, "HSE06-D3(BJ)": 2.19}, "dipole_e_Å": -0.62, "other_bonds_since_the_reactants": "Al146–O172, Al148–F185, Al150–F182, Al154–F184, O158–W181 and H168–O175 formed, and Al154–O172 and O165–H168 parted"}, {"state": "intermediate 2", "is": "a minimum", "energy_eV": -2.92, "lengths_Å": {"H180–F182": 1.82, "W181–O165": 1.93, "O175–H180": 0.98, "W181–F182": 2.38}, "other_bonds_since_the_reactants": "Al146–O172, Al148–F185, Al150–F182, Al154–F184, O158–W181 and H168–O175 formed, and Al128–O165, Al154–O172 and O165–H168 parted"}, {"state": "saddle 2", "is": "a saddle", "energy_eV": -0.85, "lengths_Å": {"H180–F182": 0.97, "W181–O165": 1.91, "O175–H180": 1.59, "W181–F182": 4.32}, "angles_deg": {"O175–H180–F182": 178, "W181–F182–H180": 68, "F182–W181–O165": 74}, "stiff_vibrations_per_cm": [3073, 3844], "bonded_neighbours_Å": {"O165": "W181 1.91, Al150 1.96, Al154 1.99", "O175": "H168 0.96, Al155 1.77", "H180": "F182 0.97", "W181": "F186 1.83, F183 1.84, F187 1.88, F184 2.03, F185 2.03, O165 1.91, O158 2.01", "F182": "H180 0.97"}, "bader_charges_e": {"O165": -1.31, "O175": -1.43, "H180": 0.76, "W181": 3.29, "F182": -0.81}, "gap_eV": {"r²SCAN+rVV10": 0.77, "HSE06-D3(BJ)": 1.93}, "dipole_e_Å": -0.87, "other_bonds_since_the_reactants": "Al146–O172, Al148–F185, Al154–F184, O158–W181 and H168–O175 formed, and O116–Al146, Al128–O165, Al154–O172 and O165–H168 parted"}, {"state": "the path's end", "is": "a minimum", "energy_eV": -1.38, "lengths_Å": {"H180–F182": 0.96, "W181–O165": 1.87, "O175–H180": 1.6, "W181–F182": 4.35}, "stiff_vibrations_per_cm": [3155, 3838], "bonded_neighbours_Å": {"O165": "W181 1.87, Al154 1.91, Al150 2.06, Al128 2.41", "O175": "H168 0.96, Al155 1.76", "H180": "F182 0.96", "W181": "F183 1.83, F187 1.86, F184 1.98, F185 1.99, F186 2.09, O165 1.87, O158 1.94", "F182": "H180 0.96"}, "bader_charges_e": {"O165": -1.27, "O175": -1.41, "H180": 0.76, "W181": 3.27, "F182": -0.81}, "gap_eV": {"r²SCAN+rVV10": 0.8, "HSE06-D3(BJ)": 1.97}, "dipole_e_Å": -0.83, "other_bonds_since_the_reactants": "Al146–O172, Al148–F185, Al150–F186, Al154–F184, O158–W181 and H168–O175 formed, and O116–Al146, Al154–O172 and O165–H168 parted"}, {"state": "the surface after the step", "is": "a minimum", "lengths_Å": {"W181–O165": 1.86}, "stiff_vibrations_per_cm": [3889], "bonded_neighbours_Å": {"O165": "W181 1.86, Al154 1.92, Al150 2.05", "O175": "H168 0.96, Al155 1.72", "W181": "F183 1.83, F187 1.87, F185 1.98, F184 1.99, F186 2.12, O165 1.86, O158 1.93"}, "bader_charges_e": {"O165": -1.26, "O175": -1.45, "W181": 3.26}, "gap_eV": {"r²SCAN+rVV10": 0.99, "HSE06-D3(BJ)": 2.15}, "band_edges_from_the_vacuum_eV": {"r²SCAN+rVV10": {"highest_filled": -6.46, "lowest_empty": -5.46}, "HSE06-D3(BJ)": {"highest_filled": -7.34, "lowest_empty": -5.2}}, "dipole_e_Å": -0.58, "other_bonds_since_the_reactants": "Al146–O172, Al148–F185, Al150–F186, Al154–F184, O158–W181 and H168–O175 formed, and Al154–O172 and O165–H168 parted"}, {"state": "the leaving gas", "is": "a molecule of HF", "lengths_Å": {"H180–F182": 0.92}, "stiff_vibrations_per_cm": [4057], "bonded_neighbours_Å": {"H180": "F182 0.92", "F182": "H180 0.92"}, "bader_charges_e": {"H180": 0.76, "F182": -0.76}, "homo_lumo_gap_eV": {"r²SCAN+rVV10": 9.72, "HSE06-D3(BJ)": 10.73}}]}, "structures": {"about": "Positions in Å of the reacting groups and the atoms that hold them, with the vacuum along +z. The slab is periodic in its plane, so two bonded atoms may be printed a cell apart. The minima and saddles are r²SCAN+rVV10's.", "the path's start": "Al128 2.80 10.27 15.40; Al148 -0.31 14.51 16.90; Al150 3.89 12.19 16.87; Al154 0.45 11.01 16.97; Al155 4.69 8.79 17.03; O158 2.85 13.76 17.36; O165 2.34 11.01 17.19; H168 2.73 10.35 17.87; O174 2.46 15.90 18.51; O175 3.84 9.31 18.50; H180 4.29 9.75 19.22; W181 2.58 13.88 19.28; F182 4.14 12.31 18.64; F183 1.62 14.80 20.56; F184 1.63 12.30 19.30; F185 0.57 14.28 18.46; F186 3.21 13.02 20.81; F187 4.21 14.71 19.62", "saddle 1": "Al128 2.82 10.20 15.27; Al148 -0.34 14.50 16.88; Al150 3.93 12.22 16.75; Al154 0.31 10.99 17.03; Al155 4.65 8.81 17.06; O158 2.78 13.66 17.31; O165 2.11 11.31 17.73; H168 2.58 10.50 18.16; O174 2.26 16.21 18.44; O175 3.74 9.35 18.50; H180 4.19 9.67 19.28; W181 2.31 13.08 19.14; F182 4.28 12.16 18.45; F183 1.63 14.12 20.50; F184 0.80 12.06 19.67; F185 0.57 14.04 18.39; F186 3.02 11.90 20.36; F187 3.74 14.18 19.61", "saddle 2": "Al128 2.88 10.17 15.28; Al148 -0.35 14.52 16.83; Al150 3.87 12.23 16.64; Al154 0.50 10.99 16.77; Al155 4.71 8.78 17.06; O158 2.88 13.70 17.35; O165 2.31 11.40 17.49; H168 4.09 8.73 19.35; O174 2.31 16.45 18.43; O175 4.30 9.37 18.67; H180 5.27 10.44 19.35; W181 1.93 12.71 18.82; F182 5.84 11.11 19.75; F183 1.21 12.32 20.47; F184 0.22 11.69 18.46; F185 0.49 14.09 18.46; F186 3.50 12.04 19.50; F187 2.57 14.21 19.76", "the path's end": "Al128 2.87 10.22 15.31; Al148 -0.35 14.53 16.80; Al150 3.98 12.20 16.73; Al154 0.46 10.96 16.75; Al155 4.69 8.78 17.06; O158 2.78 13.71 17.20; O165 2.24 11.29 17.37; H168 3.97 8.63 19.30; O174 2.31 16.37 18.43; O175 4.21 9.31 18.67; H180 5.10 10.31 19.55; W181 1.96 12.66 18.61; F182 5.63 10.87 20.13; F183 2.12 11.61 20.10; F184 0.22 11.71 18.52; F185 0.55 14.05 18.49; F186 4.01 12.25 18.56; F187 2.65 13.95 19.77"}, "notes_on_the_results": {"doubts": ["At the path's start W181–F182 parted already. No saddle was located for that, and one may lie higher.", "By intermediate 1, O165–H168 parted too. The equation doesn't show that, and the energies include it.", "At saddle 2 none of the step's own bonds is clearly forming or breaking: each is either well beyond a bond's length or little changed by the unstable mode, in which F186 moves most. So it's either a very loose saddle or that of another motion on the way, such as a group's turning. Values that rest on it are this path's, and a better path may lie lower.", "This path's product lies 0.7 eV above the lowest that was found in r²SCAN+rVV10, so the rise to it is this path's alone, and the step's may be far lower."]}, "run_times": ["search for the step's paths with the learned potential PET-MAD and D3(BJ), 2 runs (187 atoms): 9,433 to 15,718 s each on 16 vCPUs (AMD EPYC).", "first guesses at the step's saddles with the learned potential PET-MAD and D3(BJ), 2 runs (187 atoms): 733 to 786 s each on 16 vCPUs (AMD EPYC).", "searches for saddles and their ends with a learned potential, and not DFT, 6 runs (187 atoms): 27 to 686 s each on one shared H100.", "turning groups about their bonds, with no energies, 2 runs: 3 to 5 s each on 4 vCPUs (AMD EPYC, Intel Xeon).", "relaxations with a learned potential, and not DFT, 3 runs (185 to 187 atoms): 23 to 79 s each on one shared H100.", "checks of the proposed structures with the learned potential PET-MAD and D3(BJ), 3 runs (187 atoms): 107 to 524 s each on 8 vCPUs (AMD EPYC, Intel Xeon).", "r²SCAN+rVV10 relaxation in VASP, with the learned potential PET-MAD choosing the steps, 11 runs (180 to 187 atoms): 472 to 1,336 s each on 32 vCPUs (AMD EPYC, Intel Xeon).", "r²SCAN+rVV10 single point in VASP, after a rough start in RPBE, 23 runs (180 to 187 atoms): 283 to 639 s each on 32 vCPUs (AMD EPYC, Intel Xeon).", "r²SCAN+rVV10 relaxation of a molecule in VASP, with the learned potential PET-MAD choosing the steps, 3 runs (2 to 7 atoms): 98 to 1,359 s each on 8 vCPUs (AMD EPYC, Intel Xeon).", "r²SCAN+rVV10 single point of a molecule in VASP, after a rough start in RPBE, 3 runs (2 to 7 atoms): 79 to 162 s each on 8 vCPUs (AMD EPYC, Intel Xeon).", "r²SCAN+rVV10 search for saddles and their ends in VASP, with the learned potential PET-MAD choosing the steps, 2 runs (187 atoms): 36,804 to 57,785 s each on 32 vCPUs (AMD EPYC).", "search for the lowest product with the learned potential PET-MAD and D3(BJ) (187 atoms): 653 s on 16 vCPUs (AMD EPYC).", "relaxations with the learned potential PET-MAD and D3(BJ) (185 atoms): 250 s on 16 vCPUs (AMD EPYC).", "rev-vdW-DF2 single point in VASP, after a rough start in RPBE, 14 runs (180 to 187 atoms): 193 to 1,355 s each on 16 vCPUs (AMD EPYC, Intel Xeon).", "RPBE single point in VASP, after a rough start in RPBE, 14 runs (180 to 187 atoms): 137 to 504 s each on 16 vCPUs (AMD EPYC, Intel Xeon).", "HSE06-D3(BJ) single point in VASP, after a rough start in RPBE, 14 runs (180 to 187 atoms): 549 to 1,446 s each on 32 vCPUs (AMD EPYC, Intel Xeon).", "rev-vdW-DF2 single point of a molecule in VASP, after a rough start in RPBE, 3 runs (2 to 7 atoms): 28 to 128 s each on 8 vCPUs (AMD EPYC, Intel Xeon).", "RPBE single point of a molecule in VASP, after a rough start in RPBE, 3 runs (2 to 7 atoms): 14 to 72 s each on 8 vCPUs (AMD EPYC, Intel Xeon).", "HSE06-D3(BJ) single point of a molecule in VASP, after a rough start in RPBE, 3 runs (2 to 7 atoms): 22 to 55 s each on 8 vCPUs (AMD EPYC, Intel Xeon).", "r²SCAN+rVV10 force constants by finite differences in VASP, 13 runs (180 to 187 atoms): 3,699 to 17,350 s each on 32 vCPUs (AMD EPYC, Intel Xeon).", "r²SCAN+rVV10 force constants by finite differences in VASP, 3 runs (2 to 7 atoms): 205 to 1,571 s each on 8 vCPUs (AMD EPYC, Intel Xeon)."]}